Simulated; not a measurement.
{"formula": "CuCrO2", "space_group": "R-3m", "property": "the elastic constants, and the bulk, shear and Young's moduli", "method": {"name": "small strains, starting from the crystal as relaxed in SCAN", "program": "VASP 6.6.1", "run_in": "SCAN", "as_run": ["VASP strained the relaxed crystal, in SCAN."], "by_quantity": ["bulk modulus: SCAN, Hill's mean"], "in_general": "The cell is strained slightly along each independent direction, its atoms are relaxed, and the elastic constants are read from the stresses, in the ground state's own method and magnetic order. The moduli are Hill's means for a dense polycrystal at 0 K. They say how a perfect crystal gives at first, and nothing of when it yields or breaks. Our DFT code, VASP or ABINIT gives the forces and stresses, and our own scripts fit the constants to them. Outside our DFT code they also relax the atoms, and they correct VASP's stress for its cutoff."}, "notes": ["VASP strained the relaxed crystal, in SCAN."], "values": {"bulk_modulus_in_GPa": 178, "shear_modulus_in_GPa": 64, "Young's_modulus_in_GPa": 171}, "structure": {"cell": {"a": 2.956, "c": 17.089}, "sites": [["Cu", "3a", 0, 0, 0], ["Cr", "3b", 0, 0, 0.5], ["O", "6c", 0, 0, 0.1074]], "relaxed_in": "SCAN", "starting_structure": "a measured one from the Crystallography Open Database"}, "notes_on_the_results": {"notes": ["Elastic constants in GPa (atoms relaxed under strains of about 1%, x along a and y in the plane of a and b, averaged over magnetic domains): C₁₁ = 249, C₁₂ = 83.2, C₁₃ = 140, C₃₃ = 507, C₄₄ = 34.5, C₁₄ = −3.0.", "A polycrystal, by Hill's mean: bulk modulus 178 GPa, shear modulus 63.9 GPa, Young's modulus 171 GPa, Poisson's ratio 0.34."]}, "run_times": {"this_calculation": ["The learned potential PET-OMat, finite-difference Hessian to precondition DFT's relaxation, 9 runs (8 atoms): 8 to 11 s each on 4 vCPUs, summing to 76 s.", "VASP, SCAN relaxation in a fixed cell for the elastic constants, 9 runs (8 atoms, 200 k-points, spin-polarised): from 6.0 min (2 steps) to 14 min (3 steps) on 16 vCPUs (AMD EPYC), summing to 80 min.", "Together these used 21 vCPU-hours."]}}